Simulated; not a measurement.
{"formula": "Zr2Ta4C3As3", "space_group": "C2/c", "property": "orbital make-up of the electronic states", "method": {"name": "r²SCAN, with Löwdin's projections of the states", "program": "our DFT code", "known_error": "In our tests on 61 crystals, our DFT code and VASP agreed within 0.05 eV on a centre and 1 point on a share nine times in ten, but another choice of orbitals often changes a share by 10 to 60% of itself, and typically moves a centre by 0.1 eV, or by 0.3 for an early metal's d and 0.7 for a metal's p."}, "notes": ["Our DFT code projects the states on free atoms' orbitals, made orthogonal by Löwdin's method, and our own script averages over energy, so counts and shares are approximate.", "A shell's centre is the mean energy of the middle 80% of its filled states, over all its element's atoms, and its marks are the means around their 10% and 90% points. Its count includes its share of the bonds, so a formally empty shell has one too.", "Energies are from the Fermi level, and states are counted down to −17 eV. A shell may have gaps between its marks, so its centre is a mean and needn't be a level. Weight in a distant band can pull a mark far out, and the centre too.", "Densities of states are of both spins, and are converged to about 5%, except beside narrow peaks and in dips. Those at the Fermi level are averaged over about 0.1 eV, so beside a steep edge they take in its tail.", "The rest of the states lies in shells that aren't named, such as most elements' outer s, or in no orbital, as between the atoms. Most metals' empty p shells aren't projected on, so their neighbours' counts and shares take in part of that weight.", "These states are calculated without spin–orbit coupling, which would split Ta 5d."], "values": {"filled_shells": {"Zr 4d": {"electrons_per_atom": 3.0, "centre_eV": null, "lower_mark_eV": null, "upper_mark_eV": -0.9}, "Ta 5d": {"electrons_per_atom": 3.9, "centre_eV": -3.77, "lower_mark_eV": null, "upper_mark_eV": -0.9}, "C 2p": {"electrons_per_atom": 3.3, "centre_eV": -4.57, "lower_mark_eV": -6.4, "upper_mark_eV": -2.9}, "As 4s": {"electrons_per_atom": 1.5, "centre_eV": -11.86, "lower_mark_eV": -13.2, "upper_mark_eV": -8.8}, "As 4p": {"electrons_per_atom": 3.7, "centre_eV": -3.89, "lower_mark_eV": -6.4, "upper_mark_eV": -1.4}}, "states_at_the_fermi_level_per_eV_per_atom": 0.22, "mean_states_per_eV_per_atom_in_ranges_from_the_fermi_level": {"−1.5 to 0 eV": 0.35, "−0.3 to 0 eV": 0.22, "0 to 0.3 eV": 0.24, "0 to 1.5 eV": 0.35}, "shares_at_the_fermi_level_percent": {"Ta 5d": 60, "Zr 4d": 21, "As 4p": 9, "C 2p": 6, "As 4s": 1, "the rest": 3}, "states_at_the_fermi_level_per_eV_per_atom_of_its_element": {"Zr 4d": 0.28, "Ta 5d": 0.4, "C 2p": 0.054, "As 4s": 0.009, "As 4p": 0.081}}, "structure": {"cell": {"a": 10.108, "b": 5.84, "c": 12.517, "beta": 105.61}, "sites": [["Zr", "8f", 0.0475, 0.0817, 0.8973], ["Ta", "8f", 0.1142, 0.4137, 0.0925], ["Ta", "8f", 0.2206, 0.4186, 0.4076], ["C", "4c", 0.25, 0.25, 0], ["C", "8f", 0.0852, 0.2557, 0.4999], ["As", "4e", 0, 0.5701, 0.25], ["As", "8f", 0.1737, 0.0905, 0.2505]], "relaxed_in": "r²SCAN", "starting_structure": "a calculated one from the Open Quantum Materials Database"}, "ground_state": {"method": "r²SCAN", "program": "our DFT code", "energy_above_hull_meV_per_atom": 38, "magnetic_order": "none"}, "notes_on_the_results": {"notes": ["Part of Zr 4d lies far down, among the s bands, which pull its lower mark down to −9.5 eV, and can pull its centre too, which comes out at −3.62 eV, so neither is given as a value.", "Part of Ta 5d lies far down, among the s bands, which pull its lower mark down to −9.3 eV, so that isn't given as a value.", "Within 1.5 eV of the Fermi level the density of states, per eV and atom and averaged over about 0.1 eV, is highest (0.59) at −1.10 eV. It stays above half of that from −1.93 to −0.78 eV, which reaches beyond those 1.5 eV. Within 1.5 eV of the Fermi level it is lowest (0.16) at −0.45 eV."]}, "run_times": {"this_property": ["Our DFT code, r²SCAN single point with density of states (24 atoms, 147 k-points, 1,014-point k-mesh for the density of states): 2.6 min on 16 vCPUs (Intel Xeon)."]}}